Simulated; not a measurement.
{"formula": "C10H22Br2N2", "space_group": "C2/c", "property": "relaxed structure and formation energy", "method": {"name": "r²SCAN+rVV10", "program": "dft", "known_error": "On molecular and organic crystals with hydrogen in our tests, none with a Hubbard U, it put 14 formation energies 0.1 eV per atom below their measured enthalpies, and made volumes 5% too small, on average. Its competing phases and elements may have used any of our builds. Put on one zero, their energies agreed within 0.13 meV per atom in nine of ten, but about one magnetic run in fifty ended in another state."}, "notes": ["The hull is built from a list of measured and predicted phases of these elements, in the same method. Most of those were relaxed by a learned potential and then loosely by DFT, which in a few left the potential's cell as it was.", "The formation energy leaves out zero-point energy, which matters with so much hydrogen, and in our tests those of compounds rich in N–H bonds lay 0.06 to 0.19 eV per atom below their measured enthalpies.", "The cohesive energy is relative to free atoms, and not to free molecules.", "An organic compound can lie far above the hull and still keep, since its bonds change only over high barriers.", "The groups are judged by their atoms' distances, and leave out bonds to metals.", "A label such as C1 counts that element's sites, in the structure's order.", "The formation energy is relative to graphite, H₂ molecules, N₂ molecules and solid Br₂.", "Our list of phases has no other structure of this formula, so none was compared.", "In a crystal of molecules, the gap in r²SCAN+rVV10 was typically 35 to 45% narrower than by G₀W₀ in our tests."], "structure": {"cell": {"a": 11.428, "b": 10.609, "c": 11.473, "beta": 108.9}, "sites": [["C", "8f", 0.0114, 0.2286, 0.3196], ["C", "8f", 0.0362, 0.301, 0.953], ["C", "8f", 0.0658, 0.3487, 0.3883], ["C", "8f", 0.0852, 0.3338, 0.5256], ["C", "8f", 0.0941, 0.1849, 0.0256], ["H", "8f", 0.0022, 0.427, 0.3507], ["H", "8f", 0.0213, 0.2809, 0.8559], ["H", "8f", 0.0356, 0.1022, 0.9933], ["H", "8f", 0.0709, 0.1477, 0.3593], ["H", "8f", 0.101, 0.38, 0.9806], ["H", "8f", 0.125, 0.4198, 0.5751], ["H", "8f", 0.1519, 0.258, 0.5636], ["H", "8f", 0.1527, 0.3711, 0.3719], ["H", "8f", 0.1458, 0.1178, 0.2046], ["H", "8f", 0.1719, 0.2744, 0.1937], ["H", "8f", 0.1855, 0.1641, 0.0201], ["N", "8f", 0.1086, 0.2014, 0.1592], ["Br", "8f", 0.1843, 0.0764, 0.7671]], "relaxed_in": "r²SCAN+rVV10", "before_relaxation": {"source": "a measured one from the Crystallography Open Database", "space_group": "C2/c", "cell": {"a": 11.789, "b": 10.64, "c": 11.663, "beta": 107.69}, "sites": [["C", "8f", 0.0106, 0.2219, 0.3186], ["C", "8f", 0.0349, 0.294, 0.9567], ["C", "8f", 0.0661, 0.3394, 0.3864], ["C", "8f", 0.0836, 0.3232, 0.5213], ["C", "8f", 0.0944, 0.1811, 0.028], ["H", "8f", 0.0148, 0.4111, 0.3562], ["H", "8f", 0.0213, 0.2782, 0.8716], ["H", "8f", 0.0474, 0.1064, 0.9983], ["H", "8f", 0.063, 0.151, 0.3527], ["H", "8f", 0.0872, 0.3662, 0.9792], ["H", "8f", 0.1169, 0.3997, 0.5635], ["H", "8f", 0.1393, 0.2553, 0.5526], ["H", "8f", 0.1423, 0.3553, 0.3735], ["H", "8f", 0.146, 0.132, 0.202], ["H", "8f", 0.156, 0.271, 0.183], ["H", "8f", 0.1725, 0.1694, 0.0182], ["N", "8f", 0.1066, 0.199, 0.159], ["Br", "8f", 0.1951, 0.0731, 0.7739]]}}, "values": {"formation_energy_eV_per_atom": -0.24, "energy_above_hull_meV_per_atom": 85, "cohesive_energy_eV_per_atom": 4.16, "band_gap_eV": 5.37, "gap_is_direct": false, "least_direct_gap_eV": 5.46, "density_g_per_cm3": 1.67, "volume_Å3_per_atom": 9.14, "magnetic_order": "none", "covalent_groups_of_non_metals_per_formula_unit": {"C10H22N2": 1}, "dimensions_of_bonding": 0, "is_polar": false, "nearest_neighbours_Å": {"H–N": 1.05, "C–H": 1.09, "H–Br": 2.18}, "neighbours": {"C1": "1 H at 1.10 Å, 1 N at 1.50 Å and 2 C at 1.52 and 1.53 Å", "C2, C3 and C4": "2 H at 1.09 to 1.10 Å (107 to 108° apart) and 2 C at 1.51 to 1.53 Å (C–C–C 110 to 111°)", "C5": "2 H at 1.09 Å (108° apart), 1 N at 1.50 Å and 1 C at 1.51 Å (N–C–C 111°)", "H1, H2, H3, H4, H5, H6, H7, H8 and H11": "1 C at 1.09 to 1.10 Å", "H9 and H10": "1 N at 1.05 Å, facing 1 Br at 2.18 to 2.22 Å (N–H···Br 166 to 169°)", "N": "2 H at 1.05 Å (109° apart) and 2 C at 1.50 Å (C–N–C 113°)", "Br": "2 H at 2.18 and 2.22 Å (143° apart)"}, "lowest_mixture_of_other_formulas": [{"formula": "CH4", "space_group": "I-43m", "share_of_atoms": 0.486, "formation_energy_eV_per_atom": -0.258, "structure_is_from": "the Materials Project"}, {"formula": "NH4Br", "space_group": "P-43m", "share_of_atoms": 0.333, "formation_energy_eV_per_atom": -0.6, "structure_is_from": "the Materials Project"}, {"formula": "C", "share_of_atoms": 0.181}], "energy_above_that_mixture_meV_per_atom": 85}, "measured": ["Measured at 300 K: a = 11.789 Å, b = 10.640 Å, c = 11.663 Å and β = 107.69° (Laars et al., Acta Crystallographica E, 2011; COD 2230370). The relaxed volume is 5.6% smaller. In the measured cell, the relaxed fractional coordinates put every atom but H within 0.14 Å of its measured place, and every H within 0.26 Å. A measured place of H is often rough, above all where it was found with X-rays, which hardly see H and put it too near the atom that it is bonded to."], "notes_on_the_results": {"notes": ["DFT reaches this structure both by itself and after a learned potential has taken the relaxation's first steps. No distortion of lower symmetry was looked for, except any that an order of spins or orbitals brings, so the crystal may be unstable against one.", "Its volume ends 6% smaller than in the measured structure from which it began. The calculation leaves out thermal and zero-point expansion.", "The strongest bonds, judged by their lengths, form separate C₁₀H₂₂N₂ groups and single Br atoms, and the shortest contact between those is H–Br at 2.18 Å. Between atoms other than H it is N–Br at 3.21 Å.", "No moments survive from a start with parallel spins.", "The band gap is indirect, from the zone-boundary point k = (1, 0, 0) to Γ. The least direct gap lies at Γ. Here k is in the reciprocal axes of the conventional cell."]}, "run_times": {"relaxation_and_ground_state": ["The learned potential PET-MAD, first guess at the structure, which DFT may not use (72 atoms): 28 s on 4 vCPUs (AMD EPYC).", "r²SCAN+rVV10 single point, 2 runs (72 atoms, 16 k-points, spin-polarised): 10 to 12 s each on 16 vCPUs (AMD EPYC).", "r²SCAN+rVV10 relaxation, 4 runs (72 atoms): from 14 s (12 k-points, 7 steps) to 20 s (64 k-points, 2 steps) on 16 vCPUs (AMD EPYC), summing to 68 s.", "r²SCAN+rVV10 single point with band energies, 2 runs (72 atoms, 16 k-points): 8 s (bands at 11 k-points) and 16 s (bands at 53 k-points) on 16 vCPUs (AMD EPYC).", "Together these used 32 vCPU-minutes."]}}